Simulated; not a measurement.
{"formula": "Ba3Sr2CaTe6", "space_group": "C2/m", "property": "large polarons", "method": {"name": "r²SCAN+rVV10, by Fröhlich's model and Feynman's solution of it, from the band masses, the Born charges and the vibrations at Γ, with the response to a field in r²SCAN", "program": "dft", "known_error": "In our tests on six simple semiconductors and halides, the electrons' coupling lay within 20% of the value that follows from measurements in five (listed by Devreese, arXiv:cond-mat/0004497) and was half of it in CuCl (whose measured phonon we took from memory), and holes, edges of d or f bands and compounds of Pb, Bi or Po weren't tested."}, "notes": ["Spin–orbit coupling is left out. Where an edge is made of the levels of Te, other than s levels, it can change that carrier's mass severalfold, and the other values change with the mass.", "Masses are in electron masses, at the polar phonons' energy from each band edge, and α is the Fröhlich coupling. The model leaves out short-range forces, which can trap a carrier whatever its α.", "Here k is in the reciprocal vectors of the cell that is given.", "The remaining notes are on the crystal's structure and ground state.", "The gap in r²SCAN+rVV10 is typically 20 to 30% too narrow, by our tests.", "With spin–orbit coupling a gap in r²SCAN+rVV10 is usually too narrow, so it needn't be nearer the real one than the gap without."], "values": {"electron_frohlich_coupling": null, "electron_polaron_binding_meV": null, "electron_polaron_mass_m_e": null, "hole_frohlich_coupling": 1.69, "hole_polaron_binding_meV": 34, "hole_polaron_mass_m_e": 0.76, "mean_longitudinal_polar_phonon_meV": 20}, "structure": {"cell": {"a": 20.933, "b": 4.799, "c": 9.611, "beta": 103.37}, "sites": [["Ba", "2a", 0, 0, 0], ["Ba", "4i", 0.3326, 0, 0.6656], ["Sr", "4i", 0.3344, 0, 0.1681], ["Ca", "2c", 0, 0, 0.5], ["Te", "4i", 0.1603, 0, 0.5886], ["Te", "4i", 0.1697, 0, 0.0762], ["Te", "4i", 0.4979, 0, 0.266]], "relaxed_in": "r²SCAN+rVV10", "starting_structure": "a calculated one from the Alexandria database"}, "ground_state": {"method": "r²SCAN+rVV10", "program": "dft", "energy_above_hull_meV_per_atom": 17, "magnetic_order": "none"}, "notes_on_the_results": {"notes": ["ε∞ is 5.51 and ε₀ is 11.1, and 1/ε∞ − 1/ε₀, as a mean over directions, is 0.0910. The longitudinal polar modes that screen most lie between 17 and 22 meV.", "Electrons, at the zone-boundary point k = (1, 0, 0): the conductivity mass is 0.37, and α uses ⟨√m⟩² = 0.41. Summed over the polar modes, α is 1.53, and with a mean phonon of 20 meV the length √(ħ/2mω) is 21.8 Å. The polaron is bound by 30.8 meV, and its mass is 0.51. With the band's anisotropy, the coupling adds to the polaron's mass, to first order, as α = 1.74 would in a round band. By direction and band, the masses run from about 0.27 to 1.3 or more, so one mass stands for them only roughly. None of these numbers for the electrons counts as a value, since in r²SCAN+rVV10 another valley at the zone-boundary point k = (0.5, 0.5, 0), or a flat stretch of the band, lies within 0.05 eV of their edge, and the model leaves that out.", "Holes, at Γ: the conductivity mass is 0.55, and α uses ⟨√m⟩² = 0.50, over 3 bands. Summed over the polar modes, α is 1.69, and with a mean phonon of 20 meV the length √(ħ/2mω) is 19.7 Å. The polaron is bound by 34.1 meV, and its mass is 0.76. The bands' mixing, which is left out, would make the polaron heavier. By direction and band, the masses run from about 0.21 to 1.1 or more, so one mass stands for them only roughly.", "Each band within 0.12 eV of an edge is calculated out to 0.4 Å⁻¹ from it, and interpolated smoothly between the calculated directions. The conductivity mass is from the carriers' mean squared speed in those bands, by Boltzmann's weights. Their kT is set to two fifths of the phonons' energy, so that a parabolic band's current would be carried at that energy.", "For the coupling and the range of masses, a band is taken as a parabola in each direction, which understates α and the polaron's mass where it flattens further out. Where it doesn't reach the phonons' energy, the parabola is fitted where it comes nearest to that, and is rough. In the coupling, a split-off band counts by its Boltzmann factor at 300 K, or is left out if it's over 0.04 eV away and flat in some direction. A polaron's mass is the conductivity mass times the factor that Feynman's whole solution gives for the ellipsoid that best fits its band."]}, "run_times": {"this_property": ["r²SCAN+rVV10 finite-difference Γ-point phonons with their ground state (12 atoms, 36 k-points): 2.1 min on 16 vCPUs (AMD EPYC).", "r²SCAN DFPT permittivity and Born charges with their ground state (12 atoms, 36 k-points, further k-points of its own for the field's response): 78 s on 16 vCPUs (AMD EPYC).", "r²SCAN+rVV10 single point with band energies, 4 runs (12 atoms, 24 k-points): from 11 s (bands at 22 k-points) to 22 s (bands at 105 k-points) on 16 vCPUs (AMD EPYC), summing to 65 s.", "Together these used 72 vCPU-minutes."]}}